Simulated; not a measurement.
{"formula": "K2Zn(SO4)2·6H2O", "space_group": "P2_1/c", "property": "refractive index and optical absorption", "method": {"name": "r²SCAN by independent particles, moved to HSE06's gap, without excitons, local fields, phonons or spin–orbit coupling", "program": "dft", "known_error": "In our tests on 54 crystals with direct gaps over 1.2 eV, it missed the refractive index measured below the gap by 3% on average, while Abbe numbers were about a quarter too high, and absorption near the edge was often only half the measured."}, "notes": ["The onsets share the error of HSE06's gap. In our tests on 19 crystals other than halides to which it gave over 6 eV, HSE06 missed the measured gap, mostly an edge of absorption, by 0.65 eV on average, and was usually too narrow.", "The remaining notes are on the crystal's structure and ground state.", "The gap in r²SCAN is typically 20 to 30% too narrow, by our tests."], "caution": "The crystal's structure or ground state is in some doubt; see the notes after the results.", "values": {"refractive_index_at_long_wavelengths": 1.5, "electronic_permittivity": 2.26, "refractive_index_at_589_nm": 1.51, "refractive_index_at_589_nm_by_polarisation": {"perpendicular to the bc plane": 1.51, "along b": 1.51, "along c": 1.52}, "birefringence_at_long_wavelengths": 0.011, "birefringence_at_589_nm": 0.012, "abbe_number": 85, "onset_of_direct_absorption_at_1_per_μm_eV": 7.99, "onset_above_band_gap_eV": 1.07, "onset_of_direct_absorption_at_10_per_μm_eV": 8.96, "direct_absorption_at_589_nm_per_μm": 0, "efficiency_of_an_ideal_solar_cell_0.5_μm_thick_by_direct_absorption_percent": 0.0}, "measured": ["Measured: refractive index 1.4969 (at 589 nm, greatest principal value, 298 K).", "Measured: refractive index 1.4833 (at 589 nm, middle principal value, 298 K).", "Measured: refractive index 1.4836 (single crystal, at 589 nm, middle principal value).", "Measured: refractive index 1.492 (single crystal, at 718 nm, greatest principal value).", "Measured: refractive index 1.4794 (single crystal, at 718 nm, middle principal value).", "Measured: refractive index 1.4775 (at 589 nm, least principal value, 298 K).", "Measured: size of the birefringence 0.0194 (monoclinic Tutton's salt, single crystal, at 589 nm)."], "structure": {"cell": {"a": 6.156, "b": 12.111, "c": 8.956, "beta": 104.42}, "sites": [["K", "4e", 0.3444, 0.1574, 0.6345], ["Zn", "2a", 0, 0, 0], ["H", "4e", -0.0027, 0.1915, 0.8563], ["H", "4e", 0.0737, 0.6011, 0.7718], ["H", "4e", 0.0922, 0.1241, 0.2542], ["H", "4e", 0.3211, 0.0876, 0.2201], ["H", "4e", 0.3293, 0.6452, 0.5274], ["H", "4e", 0.3384, 0.559, 0.3982], ["S", "4e", 0.2768, 0.6331, 0.0875], ["O", "4e", 0.0343, 0.1168, 0.8276], ["O", "4e", 0.0533, 0.6703, 0.1037], ["O", "4e", 0.1687, 0.1135, 0.1717], ["O", "4e", 0.2532, 0.5721, 0.9416], ["O", "4e", 0.2995, 0.5674, 0.4974], ["O", "4e", 0.3832, 0.5592, 0.2178], ["O", "4e", 0.4251, 0.7304, 0.0909]], "relaxed_in": "r²SCAN", "starting_structure": "a measured one from the Crystallography Open Database"}, "ground_state": {"method": "r²SCAN", "program": "dft", "energy_above_hull_meV_per_atom": 0, "magnetic_order": "none"}, "notes_on_the_results": {"notes": ["Every transition is moved up by 1.26 eV, which makes the least direct gap 6.93 eV, as in HSE06. That is also its band gap.", "The transition across r²SCAN's least direct gap, at Γ, is forbidden or nearly so: its Kane energy 2|p|²/m is under 0.01 eV. The first transition at that point whose mean Kane energy is 1 eV or more lies 1.65 eV higher.", "Direct absorption that is under 1 per μm, but can still matter in a thick piece, begins at the least direct gap of 6.93 eV.", "Some polarisation reaches 1 per μm at 7.92 eV, and at 8.27 eV all of them do, a spread of 0.35 eV. The first polarisation lies along b and the last at 22° from c, 90° apart.", "Up to 14 eV, the mean ε₂, smoothed by 0.1 eV, has a peak of 2.1 at 11.0 eV.", "The remaining notes are on the crystal's structure and ground state.", "Learned potentials relaxed some other structures of this formula and put them higher, and DFT didn't calculate them, so one may still be lower."]}, "run_times": {"this_property": ["HSE06 single point with band energies (62 atoms, 12 k-points, bands at 6 k-points): 38 s on 32 vCPUs (AMD EPYC).", "r²SCAN single point with independent-particle optics (62 atoms, 36 k-points, 18-point k-mesh for the optics, 301 bands, k·p interpolation between the k-points): 71 s on 16 vCPUs (AMD EPYC).", "r²SCAN single point with independent-particle optics (62 atoms, 36 k-points, 1 k-point for the optics, 110 empty bands): 31 s on 16 vCPUs (AMD EPYC).", "Together these used 47 vCPU-minutes."]}}